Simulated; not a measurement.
{"formula": "ScCo4Sn4Ge2", "space_group": "I-42m", "property": "Bader charges", "method": {"name": "r²SCAN, with Bader's analysis of the density", "program": "our DFT code", "known_error": "In our tests on over 100 crystals, our DFT code's and VASP's mean charges of an element differed by 0.01 e in the median, and by about 0.3 e at most, in perchlorates, where our DFT code's match a calculation with all the electrons."}, "notes": ["A Bader charge is not an oxidation state: in a salt it's usually smaller, and in an alloy it also counts how the atoms share the space.", "Our own script averages the atoms' charges, and gives any maximum of the density on a bond between two like atoms of a non-metal or metalloid to those atoms.", "Electrons between the atoms, as in an electride, count as an atom's unless the density has a maximum there.", "The values leave out spin–orbit coupling.", "The remaining notes are on the crystal's structure and ground state.", "r²SCAN puts the magnetic metals Cr, Fe and Co too low in energy beside many of their compounds, so one that has been made can seem unstable, most of all where that element is among its competing phases. r²SCAN puts grey tin, the reference for Sn, about 0.1 eV per atom too far below white tin, the metal (against the real difference in Mehl et al., arXiv:2010.07168). So a metal's formation energy can be about 0.1 eV too high for each Sn atom, as our fit to measured intermetallics also finds, with a wide scatter. That changes its energy above the hull only where elemental Sn is a competing phase."], "caution": "The crystal's structure or ground state is in some doubt; see the notes after the results.", "values": {"mean_charges_e": {"Sc": 1.57, "Co": -0.48, "Sn": 0.16, "Ge": -0.14}, "mean_basin_volumes_Å3": {"Sc": 11.8, "Co": 13.6, "Sn": 21.2, "Ge": 17.6}}, "structure": {"cell": {"a": 6.277, "c": 9.439}, "sites": [["Sc", "2a", 0, 0, 0], ["Co", "8i", 0.1846, 0.1846, 0.4338], ["Sn", "8i", 0.1723, 0.1723, 0.7094], ["Ge", "4c", 0, 0.5, 0]], "relaxed_in": "r²SCAN", "starting_structure": "a calculated one from the Open Quantum Materials Database"}, "ground_state": {"method": "r²SCAN", "program": "our DFT code", "energy_above_hull_meV_per_atom": 84, "magnetic_order": "ferromagnetic"}, "notes_on_the_results": {"notes": ["The remaining notes are on the crystal's structure and ground state.", "DFT often gives a metal weak moments that the real one lacks, so this one's may not be real."]}, "run_times": {"this_property": ["Our DFT code, r²SCAN single point with Bader charges (11 atoms, 8×8×8 k-mesh, spin-polarised): 52 s on 16 vCPUs (AMD EPYC)."]}}